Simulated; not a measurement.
{"fragment": "cyclo[CH2CHCHCH2CHCHCHCH]", "formula": "C8H10", "face": "θ-CuAl₂(101)", "about": "Part of a network of reactions for the thermal atomic layer deposition of CuAl2 on itself. The slab was cut from the crystal at rev-vdW-DF2's lattice (a = 6.044, c = 4.870 Å), and is 6.3 Å thick, with its lowest 42% of atoms held and Al and Cu outermost. In rev-vdW-DF2 its surface energy is 20% above that of the lowest face that was tried, (001), at chemical potentials midway between those of the film's equilibria with its two neighbouring solids. In rev-vdW-DF2's tests of this slab with Cl, CO and an adatom, a finer k-mesh than the energies' moved an energy of adsorption by up to 0.03 eV (2.5%), a wider cell (where the site was the same) by 0.01 eV (1.1%), and more held layers by 0.11 eV (10.4%), where the percentages are of those energies' mean size. By rev-vdW-DF2's static energies this ending would take up more Al even at the film's Al-poor limit, so a lone fragment here binds to a face that would probably be partly covered. The film is taken to be this form of the crystal, though it may grow in another, or be amorphous.", "method": "Plane-wave PAW DFT. rev-vdW-DF2 made the structures and vibrations, from starts that learned potentials proposed, and r²SCAN+rVV10, optB88-vdW and RPBE are single points on those structures. optB88-vdW is close kin to rev-vdW-DF2, so their agreement shows little, and RPBE has no dispersion, so it binds large fragments too weakly. A star marks what is adsorbed. Each fragment is alone in its cell on a clean face, where a film that grows is crowded and rough. Energies are electronic, with no zero-point energy unless they say so. The slab is Al48Cu24, with its lowest 30 atoms held, in a cell of 1.41 nm² by 22.5 Å, with a dipole correction. Its k-mesh is 2×2 shifted for structures and 3×3 shifted for energies, which are extrapolated from a Gaussian smearing of 0.2 eV. Each energy had a search for lower electronic states. rev-vdW-DF2's also tested for a magnet, and the other methods have spin only where it found one. Free molecules and solids were relaxed in rev-vdW-DF2 too, in cells and meshes of their own, and each method has one cutoff for them and the slab. Atoms count as bonded within 1.22 times the sum of their covalent radii plus 0.1 Å, and hollows of different stacking aren't told apart. Wavenumbers are with the slab held still, so by the reduced mass the stretch of a bond to one of its atoms is too low, by up to about half where that atom is much the lighter.", "search": "The learned potential PET-MAD relaxed 112 starts, which were made by docking it at random sites. It then tried 96 changes to the lowest. Another learned potential relaxed 144 more starts. DFT relaxed 5 of the proposed structures.", "known_errors": ["Against 9 binding energies of H, O and small molecules on Ru, Rh and Ir, derived from measurements, the mean absolute error was 0.33 eV (29% of the mean size) in rev-vdW-DF2, 0.49 (43%) in r²SCAN+rVV10, 0.33 (29%) in optB88-vdW and 0.29 (25%) in RPBE. In rev-vdW-DF2, all of them were too strong. RPBE's error is mostly that of NH₃ and two alkanes, which it binds too weakly or not at all. In rev-vdW-DF2, 7 differences between them of over 0.2 eV (0.61 on average) were 25% off, and 100% had the right sign. So rev-vdW-DF2 missed our pass mark (0.2 eV and 25%, with differences under 50% off and 85% right in sign). Trends between faces are barely tested. No measured case had a halogen, a precursor or a large ligand, or was on Mo or a compound.", "A random 75 early fragments were searched again, about three times as hard and from another seed. In rev-vdW-DF2 that found a state over 0.1 eV lower (3% of a mean formation energy) in 6 of them, by at most 0.8 eV. The larger ones among them had had about 50 to 65 starts on PET-MAD, where later ones have 112."], "first_starts_that_became_something_else_on_PET-MAD": {"[CH]1[CH][CH]2[CH][CH2][CH][CH]2[CH2]1*": 3, "[CH]1[CH][CH2][CH]2[CH][CH][CH]2[CH2]1*": 1, "[CH]1[CH][CH]2[CH][CH2][CH]2[CH][CH2]1*": 1}, "adsorption_energy_eV": {"reaction": "cyclo[CH2CHCHCH2CHCHCHCH](g) → cyclo[CH2CHCHCH2CHCHCHCH]*", "rev-vdW-DF2": -1.12, "r²SCAN+rVV10": -1.3, "optB88-vdW": -1.07, "RPBE": 0.31, "range": "1.61 eV, 169% of their mean size (0.23 eV without RPBE)", "signs": "differ, but only by RPBE's"}, "formation_energy_eV": {"reaction": "8 CH4(g) → cyclo[CH2CHCHCH2CHCHCHCH]* + 11 H2(g)", "rev-vdW-DF2": 8.33, "r²SCAN+rVV10": 9.33, "optB88-vdW": 8.29, "RPBE": 10.8, "range": "2.51 eV, 27% of their mean size (1.04 eV without RPBE)", "signs": "agree"}, "desorption": {"about": "Whole, by detailed balance with an ideal gas, assuming that every collision sticks with no barrier, on 15 sites a nm². It may react sooner. The adsorbate's atoms vibrate harmonically on a rigid slab, with imaginary modes and those under 50 cm⁻¹ raised to that, which understates the entropy of what is loosely bound.", "°C": [200, 300, 400], "rev-vdW-DF2_zero_point_change_on_adsorbing_eV": 0.01, "free_energy_of_adsorption_at_10_Pa_eV": {"rev-vdW-DF2": [0.31, 0.61, 0.9], "r²SCAN+rVV10": [0.14, 0.43, 0.73], "optB88-vdW": [0.37, 0.66, 0.96]}, "log10_rate_constant_per_s": {"rev-vdW-DF2": [7.2, 9.2, 10.6], "r²SCAN+rVV10": [5.3, 7.7, 9.3], "optB88-vdW": [7.8, 9.7, 11.0], "range": [2.5, 2.0, 1.7]}, "unbound_at_this_structure_or_too_weakly_bound_for_a_rate_in": ["RPBE"]}, "in_rev-vdW-DF2": {"bonded": "C to 1 Al (×2); C to 1 Cu (×2)", "bonds_to_the_slab_Å": {"C5–Al(s)": [2.09], "C10–Cu(s)": [2.29], "C12–Cu(s)": [2.27], "C17–Al(s)": [2.1]}, "own_bonds_Å": {"C1–C3": 1.39, "C3–C5": 1.47, "C5–C7": 1.53, "C7–C10": 1.51, "C10–C12": 1.38, "C12–C14": 1.51, "C1–C17": 1.48, "C14–C17": 1.53}, "bader_charge_e": -1.38, "bader_charges_e": {"C1": -0.17, "C3": -0.17, "C5": -0.51, "C7": 0.05, "C10": -0.12, "C12": -0.12, "C14": 0.05, "C17": -0.5}, "work_function_eV": {"clean": 4.6, "with_it": 4.02}, "d_band_centre_of_the_bonded_atoms_when_clean_eV": -3.3, "largest_move_of_a_slab_atom_Å": 0.83, "wavenumbers_cm-1": "89 94 107 145 177 221 255 291 314 329 436 489 546 572 630 711 740 772 776 825 840 879 911 934 946 966 1013 1034 1046 1138 1182 1195 1207 1241 1266 1311 1320 1349 1362 1399 1416 1430 1504 1517 2863 2871 2930 2942 2956 2958 2958 2961 2972 2997", "poses_and_their_eV_above_it_on_the_structures_mesh": [["C to 1 Al (×2); C to 1 Cu (×2)", 0.0], ["C to 1 Cu; C to 1 Al (×2)", 0.12], ["C to 1 Al (×2); C to 1 Cu (×2)", 0.14], ["C to 1 Al (×3); C to 1 Al and 1 Cu", 0.5]], "structure_Å": "C1 0.00 0.00 1.87; H2 1.06 0.28 1.83; C3 -0.82 1.12 1.86; H4 -0.22 2.05 1.83; C5 -2.26 1.42 1.92; H6 -2.37 2.39 2.43; C7 -3.21 0.40 2.55; H8 -2.81 0.10 3.54; H9 -4.17 0.90 2.73; C10 -3.48 -0.85 1.75; H11 -4.50 -0.97 1.37; C12 -2.68 -1.97 1.77; H13 -3.16 -2.92 1.50; C14 -1.40 -2.09 2.55; H15 -1.56 -1.66 3.56; H16 -1.20 -3.17 2.70; C17 -0.15 -1.47 1.92; H18 0.76 -1.88 2.40; Al(s) -3.11 1.80 0.05; Cu(s) -2.43 -1.04 -0.28; Al(s) -0.05 -2.15 -0.06"}, "notes_on_the_results": {"doubts": ["It moves an atom of the slab by 0.83 Å, so it doesn't simply lie on the face as that was cut."]}, "run_times": ["a search for a fragment's poses with the learned potential PET-MAD (90 atoms): 618 s on 16 vCPUs (Intel Xeon).", "relaxations with a learned potential, and not DFT (90 atoms): 26 s on one shared H100.", "rev-vdW-DF2 relaxation of a slab, 6 runs (72 to 90 atoms): 53 to 418 s each on 16 vCPUs (AMD EPYC, Intel Xeon).", "rev-vdW-DF2 single point on a slab, with a search for lower electronic states, 3 runs (72 to 90 atoms): 18 to 738 s each on 16 vCPUs (AMD EPYC, Intel Xeon).", "r²SCAN+rVV10 single point on a slab, with a search for lower electronic states, 2 runs (72 to 90 atoms): 152 to 696 s each on 16 vCPUs (Intel Xeon).", "optB88-vdW single point on a slab, with a search for lower electronic states, 2 runs (72 to 90 atoms): 28 to 177 s each on 16 vCPUs (AMD EPYC, Intel Xeon).", "RPBE single point on a slab, with a search for lower electronic states, 2 runs (72 to 90 atoms): 21 to 97 s each on 16 vCPUs (AMD EPYC, Intel Xeon).", "rev-vdW-DF2 force constants of an adsorbate by finite differences in the DFT code, 3 runs (90 atoms): 363 to 1,722 s each on 16 vCPUs (AMD EPYC, Intel Xeon)."]}